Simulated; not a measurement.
{"formula": "Na2PdIrF8", "space_group": "P-1", "property": "refractive index and optical absorption", "method": {"name": "r²SCAN by independent particles, moved to HSE06's gap, without excitons, local fields, phonons or spin–orbit coupling", "program": "dft", "known_error": "We have no test on magnets, and in our tests on 54 other crystals with direct gaps over 1.2 eV, it missed the refractive index measured below the gap by 3% on average."}, "notes": ["Spin–orbit coupling, which is left out, may change the gap and this spectrum.", "The onsets share the error of HSE06's gap. In our one test on a magnet of a 4d or 5d metal HSE06's gap was about 2 eV wider than the measured one, and in 44 magnetic insulators of 3d metals it missed by 0.7 eV on average.", "Coordinates of k are in the reciprocal axes of the conventional cell.", "The remaining notes are on the crystal's structure and ground state.", "The magnetic orders were compared without spin–orbit coupling, which is strong on Ir, and can change which is lowest.", "r²SCAN can choose the wrong magnetic order, or give one to a crystal that really has none."], "caution": "Some of these results are doubtful; see the notes after them.", "values": {"refractive_index_at_long_wavelengths": 1.64, "electronic_permittivity": 2.68, "refractive_index_at_589_nm": 1.7, "refractive_index_at_589_nm_by_polarisation": {"at 40° from a": 1.58, "at 44° from b": 1.69, "nearly perpendicular to the ab plane": 1.81}, "birefringence_at_long_wavelengths": 0.179, "birefringence_at_589_nm": 0.232, "abbe_number": null, "onset_of_direct_absorption_at_1_per_μm_eV": 2.32, "onset_above_band_gap_eV": 0.07, "onset_of_direct_absorption_at_10_per_μm_eV": 3.87, "direct_absorption_at_589_nm_per_μm": 0, "efficiency_of_an_ideal_solar_cell_0.5_μm_thick_by_direct_absorption_percent": 10.0}, "structure": {"cell": {"a": 4.899, "b": 4.912, "c": 6.998, "alpha": 87.27, "beta": 85.86, "gamma": 86.47}, "sites": [["Na", "2i", 0.4825, 0.4729, 0.7564], ["Pd", "1a", 0, 0, 0], ["Ir", "1b", 0, 0, 0.5], ["F", "2i", 0.1585, 0.1317, 0.7313], ["F", "2i", 0.2561, 0.1646, 0.3178], ["F", "2i", 0.2454, 0.6786, 0.5088], ["F", "2i", 0.2745, 0.6965, 0.0026]], "relaxed_in": "r²SCAN", "starting_structure": "a calculated one from the Alexandria database"}, "ground_state": {"method": "r²SCAN", "program": "dft", "energy_above_hull_meV_per_atom": 36, "magnetic_order": "ferromagnetic", "kind_of_order_is_decided_in_this_method": false}, "notes_on_the_results": {"notes": ["Every transition is moved up by 1.74 eV, which makes the least direct gap 2.27 eV, as in HSE06. The band gap in HSE06 is 2.25 eV, and without phonons nothing is absorbed between the two.", "The transition across r²SCAN's least direct gap, at the zone-boundary point k = (0, 0.5, 0), is forbidden or nearly so: its Kane energy 2|p|²/m is under 0.01 eV. No transition at that point up to 3.0 eV higher has a mean Kane energy of 1 eV.", "Some polarisation reaches 1 per μm at 2.30 eV, and each has done so by 2.49 eV. But they don't all reach it at once until 5.48 eV.", "Up to 9 eV, the mean ε₂, smoothed by 0.1 eV, has 6 peaks, of which the lowest in energy and the most prominent are 0.20 at 2.6 eV, 2.0 at 4.0 eV, 1.5 at 6.1 eV and 1.9 at 6.9 eV.", "The mean index rises by 0.0286 from 656 to 486 nm, for an Abbe number of 24.3, which doesn't count, since the crystal absorbs at or near those wavelengths.", "Sunlight (AM1.5G) offers 9.8 mA/cm² above the band gap of 2.25 eV, of which a film 500 nm thick on a mirror, with no reflection at its front, absorbs 5.6. With only the radiative loss of a perfect absorber with that gap, a film's efficiency would be 10.0%. That is as uncertain as the absorption near the edge.", "The shift exceeds the gap that it corrects, so the strength of the absorption near the edge is uncertain. Where that absorption is strong, the index is uncertain too, even at long wavelengths. In a magnet one shift for all transitions is crude, and those within an ion's own shell, which colour many such crystals, are missing. If p, d or f levels of Ir form a band edge, spin–orbit coupling mixes them, which can brighten a weak or forbidden transition, though not one that parity forbids, and can shrink the spread between polarisations.", "The remaining notes are on the crystal's structure and ground state.", "The magnetic order is undecided, since the lowest states are too close to rank with confidence.", "Without a U, the gap in r²SCAN of a compound with moments on an open d shell can be several times too narrow."]}, "run_times": {"this_property": ["HSE06 single point with band energies (12 atoms, 48 k-points, bands at 4 k-points, spin-polarised): 22 s on 16 vCPUs (AMD EPYC).", "r²SCAN single point with independent-particle optics (12 atoms, 240 k-points, 120-point k-mesh for the optics, 102 bands, k·p interpolation between the k-points, spin-polarised): 22 s on 16 vCPUs (AMD EPYC).", "r²SCAN single point with independent-particle optics (12 atoms, 240 k-points, 1 k-point for the optics, 26 empty bands, spin-polarised): 21 s on 16 vCPUs (AMD EPYC).", "Together these used 17 vCPU-minutes."]}}